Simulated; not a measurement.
{"formula": "ScRuSn", "space_group": "I4/mmm", "property": "Mössbauer parameters", "of": {"nucleus": "99Ru"}, "method": {"name": "r²SCAN", "program": "dft", "known_error": "In our tests its isomer shifts missed 11 measured ones by 0.06 mm/s on average, of a range of 1.9."}, "notes": ["The parameters are for atoms at rest. Velocities are for the γ ray of 89.4 keV. The coupling is eQVzz, for the excited level's tabulated quadrupole moment Q of +231 mb (Stone, IAEA, INDC(NDS)-0833, 2021).", "The isomer shift is against Ru metal, from the density at the nucleus by a straight line that is fitted to the measured shifts of 11 sites. Four of those are complex ions, which we calculated in salts of our own choice. We haven't compared this nucleus's calculated couplings with measured ones.", "Spin–orbit coupling is left out, which can move the gradients at and beside Sn. In our tests it moved some heavy elements' by next to nothing, and Bi's in Bi₂Se₃ by over half."], "values": {"sites": {"Ru": {"isomer_shift_mm_per_s": -0.32, "quadrupole_coupling_mm_per_s": 0.36, "Vzz_1e21_V_per_m2": 4.71, "asymmetry": 0.29, "Vzz_axis": "along c"}}}, "structure": {"cell": {"a": 4.322, "c": 13.078}, "sites": [["Sc", "4e", 0, 0, 0.1294], ["Ru", "4c", 0, 0.5, 0], ["Sn", "4e", 0, 0, 0.371]], "relaxed_in": "r²SCAN", "starting_structure": "a calculated one from the Open Quantum Materials Database"}, "ground_state": {"method": "r²SCAN", "program": "dft", "energy_above_hull_meV_per_atom": 0, "magnetic_order": "none"}, "notes_on_the_results": {"notes": ["By Löwdin's projections, Ru's d orbitals hold 7.51 electrons, and dxy + dx²−y² − (dxz + dyz)/2 − dz² is −0.10, with z along the axis of Vzz. These counts move charge from anions to cations, so they compare only between sites with like neighbours, and to about 0.03 electron. A positive imbalance makes Vzz more positive, but uneven p orbitals, which aren't counted, often outweigh it."]}, "run_times": {"this_property": ["r²SCAN single point with electric field gradients (6 atoms, 3,200 k-points): 14 s on 16 vCPUs (Intel Xeon).", "r²SCAN single point with electric field gradients (6 atoms, 1,728 k-points): 23 s on 4 vCPUs (AMD EPYC).", "r²SCAN single point (6 atoms, 800 k-points): 15 s on 4 vCPUs (AMD EPYC).", "Together these used 6.3 vCPU-minutes."]}}